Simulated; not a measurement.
{"film": "MoSi2", "face": "tetragonal MoSi₂(112)", "precursor": "Mo(C6H6)2", "co_reactants": ["SiH3CH3"], "abbreviations": {"C6H6": "benzene, C6H6"}, "about": "A calculated cycle of thermal atomic layer deposition (ALD), in growth on one face of the film itself, so it says nothing of nucleation on another material. Its values are calculated, and use a measurement only where they say so. The precursor and the process may never have been tried, and volatility wasn't calculated. * marks an adsorbed species, (g) a gas and (s) a solid. Formulas show which atoms are joined, and no multiple bonds.", "caveat": "In rev-vdW-DF2's tests of this slab with Cl, CO and an adatom, a finer k-mesh than the energies' moved an energy of adsorption by up to 0.02 eV (1.8%), a wider cell (where the site was the same) by 0.03 eV (2.3%), and more held layers by 0.09 eV (7.4%), where the percentages are of those energies' mean size. Its outer atoms shift off their symmetric places, in patterns that lie within 0.02 eV a cell of one another. The film is taken to be this form of the crystal, though it may grow in another, or be amorphous.", "series": ["Thermal ALD on tetragonal MoSi₂(112) with SiH3CH3, in which the metal's precursor changes", "Thermal ALD on tetragonal MoSi₂(112) from Mo(C6H6)2, in which the co-reactant changes", "Thermal ALD from Mo(C6H6)2 and SiH3CH3, in which the film or its face changes"], "conditions": "Mo(C6H6)2 at 10 Pa for 2 s, then SiH3CH3 at 100 Pa for 10 s, each followed by 5 s in vacuum.", "method": {"slab": "The slab was cut from the crystal at rev-vdW-DF2's lattice (a = 3.215, c = 7.867 Å), and is 8.3 Å thick, with its lowest 57% of atoms held and Si outermost. In rev-vdW-DF2 it had the lowest surface energy of 19 endings of 9 low-index faces that aren't polar, each in its smallest cell, at chemical potentials midway between those of the film's equilibria with its two neighbouring solids.", "dft": "Plane-wave PAW DFT in our DFT code. Each adsorbed fragment and each step was calculated alone on a slab about 11 to 14 Å wide. Learned potentials proposed poses and paths, and rev-vdW-DF2 gave the structures and the adsorbates' harmonic vibrations. r²SCAN+rVV10, optB88-vdW and RPBE are single points on those. optB88-vdW is close kin to rev-vdW-DF2, so their agreement shows little. RPBE has no dispersion, and can leave a molecule unbound on those structures, which acts as a false barrier to its landing, so its kinetics means little for bulky precursors.", "network": "The steps were listed by rule: the loss of each ligand, the scissions of small fragments, chosen transfers of H and of ligands, and the ways to volatile products. A step outside that list may be faster. A metal complex or silane that any of our cycles doses is taken only in the pose in which it lands, even where a step makes it on the face. Some have a form that is lower by 0.2 to about 2 eV, so such a step can be far too slow. A larger ligand breaks down only by the one or two routes that a rough search with the learned potential PET-MAD found easiest, and takes H in one order. That choice matters: for one Ru precursor, adding other cycles' carbon fragments cut the growth 7 to 600 times, and the precursor's own deposition thousands of times.", "rates": "Harmonic transition-state theory, on the adsorbates' own modes less a saddle's lowest, with those under 50 cm⁻¹ raised to that, and ideal gases with their full entropy. There's no tunnelling, and equivalent paths count once. Diffusion and a molecule's landing in its adsorbed state are assumed to have no barrier. An atom joins or leaves a solid, with no barrier, as a bare adatom. On a flat face a lone one usually lies well above the solid, so the last ligand may leave more easily at a real step or island. A metal atom can also do so with one of the face's O, as at a kink, and in a further run with one halogen. Either can give etching, which may or may not be real. Where DFT's layers of a compound film's own elements, or of Al or Zn, gather into islands, atoms also pass straight between those and the solids, which can speed etching as well as growth, though a step's values are a lone adatom's. Other atoms first have to leave theirs.", "simulation": "Our own mean-field rate equations, with 15 sites a nm² and nothing fitted to measurements, ran from the clean face for up to 100 cycles. Residues can go on building up for thousands, so even a growth that isn't marked as still changing may later fall, or stop. By-products never return, one with a metal, Si or B but no C or H leaves no faster than its vapour pressure in that functional allows (where it isn't also a reactant, and the calculated solids and 100 Pa of O2 can make it up; RPBE's is often many powers of ten above the others', and can give false etching), and the face keeps its structure. In a cycle, residues stay on top and block the face, and a solid that their chemical potentials favour is only noted. The precursor was also run by itself, on the steps that all its cycles on this face share, and once more with its metal's carbides, nitrides, oxides and phosphides free to grow and one atomic layer of the film within reach. Any carbon of its own can also become graphite, with no barrier, in a third such run, and in no other. In those three its own O, and its N except on a nitride, are crowded as its other fragments are. No other solid has a surface of its own, so the model can miss the growth of an oxide that ends a real window. The cycles ended sooner only where they repeated exactly, or were very slow to integrate. Any others are marked as still changing if their deposit varied by over 5% plus 0.005 atoms a nm² in the last 30, unless they swing. A swing's mean can depend on the time steps. The metal and each calculated compound of the film's two elements can grow, with no barrier to nucleation or to mixing, though a bare metal atom reaches a compound only through its pure solid, and one atomic layer of the earlier film can react in each cycle, or in the whole of a reactant's run by itself. Many windows rest on that depth. Si or B that nothing takes up stays adsorbed, so its dose limits itself by assumption. Bare foreign adatoms that are under 1e-20 a site name no solid, unless the face also holds islands of them, or bare carbon chains.", "crowding": "A fragment's binding weakens as in DFT's layers of it, or of one with the same two or more atoms other than H, and steeply beyond the densest, which a small cell can make too sharp for a large ligand. Any other, and NH3, is raised by the layer's spreading pressure times its van der Waals footprint, and if it's volatile by at most its binding. Any attraction in DFT's layers is left out, unless single atoms gather into islands. A gas with a calculated vapour pressure counts as volatile above 1e-4 Pa, a sharp switch that can itself start or stop the growth. Only this cycle's own layers lend their curves, so another cycle on this face may crowd the same fragment differently. A molecule that may lie on top of the layer takes almost no room, so one that evaporates slowly can pile up past a layer. A metal complex's saddle is raised as its reactants are, and any other by the mean of its two sides. There are no hydrogen bonds between unlike species, so NH3 and H2O are hindered too much. In 5678 of our rev-vdW-DF2 calculations of a fragment or a saddle in a layer of another, made after this rule was chosen, the mean rise was 0.52 eV, and 0.80 eV by this rule, whose mean error was 0.50 eV (77% of the rises' mean size). 40% of those layers were of O, CO, Cl or F, and 75% on pure metals. A full layer can jam, since a step's products need their whole size in it, which can give a false lack of growth. Growth can be very sensitive to those sizes: making one residue 7% smaller cut one cycle's a hundredfold, and giving fragments that differ only in H their own sizes, in place of one, moved some onsets by over 200 K, in several functionals alike. The model also assumes that H crowds only H, that bare metal atoms crowd only each other, that a co-reactant's own O, N, halogen, Si, B, Al or Zn species crowd only each other (but for O beside a halide or oxide precursor), and that all the rest crowd each other. In DFT's layers those groups do crowd each other. The assumption stands in for a real layer's defects and for reactions on top of it, so the groups' amounts can add up to more than a real face holds. One further run has a single group. Where a layer was calculated in two cells, and its lone fragment binds more strongly in the wider one than in the narrower, that gain is left out, as is any smaller repulsion."}, "checks_against_measurements": ["This model missed our pass mark against published processes (70% of each outcome right, and temperatures within 50 K, better than guessing their median and 75% in order). So did an earlier version, whose cases guided its changes. It ran at its own doses, on flat faces, and is fitted to no case, but wasn't built blind to any. Growth counted, self-limited or not, at any temperature that the paper tried, unless one foreign solid stayed favoured. The figures are rev-vdW-DF2's. Its new cases are too few for a pass. Of 6 processes that grew the metal, it grew it in 3, but all of those are just old cases with one more dose. In 6 that grew an oxide or a nitride, it grew no metal, but nothing else either. For 7 precursors, its temperatures of decomposition were a mean 219 K from the published ones (42% of the absolute temperature; +162 K with its sign), or 120 K (23%; +40 K) if their carbon can become graphite, against 85 K for guessing their median. Many of the published ones are only upper bounds, and one is disputed. On the old cases, which are no test of the changes, it grew the metal in 19 of the 24 that did (RPBE in 4, and rev-vdW-DF2 in 2 if every adsorbate crowds every other), and wrongly in 3 of the 11 that didn't. It was off by 78 K (16%; +58 K) in 18 lowest reported temperatures of growth, against 47 K for guessing, and by 267 K (50%; +255 K) in 8 of decomposition, or 126 K (24%; +37 K) with graphite, against 86 K. Temperatures outside 50 to 650 °C count as those ends, and without graphite 9 of the 15 precursors didn't decompose below 650 °C. Most of the processes that grew the metal burn the ligands of Ru, Rh or Ir, and none confirms the model's growth from a chloride, or of a silicide or an aluminide.", "Against the tabulated enthalpies of 26 whole reactions of 12 precursors (halides, carbonyls and RuO₄), for each molecule of precursor, the mean absolute error was 1.57 eV (47% of the mean size) in rev-vdW-DF2, 1.59 (47%) in r²SCAN+rVV10, 1.94 (57%) in optB88-vdW and 1.76 (52%) in RPBE. Every one was too far uphill in every method, so the methods' spread doesn't show this error. VASP repeated three of them in all but RPBE, and was a further 0.05 to 0.36 eV uphill (2% to 13% of the error). In rev-vdW-DF2, 93 differences between them of over 0.3 eV (5.1 on average) were 15% off, and 95% had the right sign. So rev-vdW-DF2 missed our pass mark (0.5 eV and 15%). For 3 that burn two precursors' ligands, the mean absolute error was 5.53 eV (8.9% of the mean size) in rev-vdW-DF2, 4.46 (7.1%) in r²SCAN+rVV10, 5.67 (9.1%) in optB88-vdW and 4.88 (7.8%) in RPBE. So rev-vdW-DF2 missed our pass mark (the same).", "Against 15 barriers of small molecules on Ru, Rh, Ir and NiAl, derived from measurements (three are those of functionals that match molecular beams, one of them RPBE), the mean absolute error was 0.41 eV (46% of the mean size) in rev-vdW-DF2, 0.50 (55%) in r²SCAN+rVV10, 0.35 (39%) in optB88-vdW and 0.16 (18%) in RPBE. On average rev-vdW-DF2 put the 7 from the gas 0.56 eV (77%) too low, the 5 splittings on the surface 0.29 eV (31%) too low and the 3 recombinations 0.28 eV (22%) too high. In rev-vdW-DF2, 29 differences between them of over 0.2 eV (0.87 on average) were 58% off, and 86% had the right sign. So rev-vdW-DF2 missed our pass mark (0.2 eV and 25%, with differences under 50% off and 85% right in sign). RPBE met it. Trends between faces are barely tested. No measured case had a halogen, a precursor or a large ligand, or was on Mo or a silicide.", "Against 9 binding energies of H, O and small molecules on Ru, Rh and Ir, derived from measurements, the mean absolute error was 0.33 eV (29% of the mean size) in rev-vdW-DF2, 0.49 (43%) in r²SCAN+rVV10, 0.33 (29%) in optB88-vdW and 0.29 (25%) in RPBE. In rev-vdW-DF2, all of them were too strong. RPBE's error is mostly that of NH₃ and two alkanes, which it binds too weakly or not at all. In rev-vdW-DF2, 7 differences between them of over 0.2 eV (0.61 on average) were 25% off, and 100% had the right sign. So rev-vdW-DF2 missed our pass mark (0.2 eV and 25%, with differences under 50% off and 85% right in sign). Trends between faces are barely tested. No measured case had a halogen, a precursor or a large ligand, or was on Mo or a compound."], "this_network": {"fragments": 51, "steps": {"with a saddle": 61, "with no saddle on their lowest proposed path": 1, "with an estimated top": 4}, "layers": 11}, "how_steps_are_given": "Each functional's list is the reaction energy and the barrier (electronic, in eV), and log10 of the rate constant per second at 200, 300 and 400 °C. All are for the bare face, and count from reactants that lie apart, so crowding changes them. A rate is the constant times each reactant's coverage, and a landing's is for one site at its dose's pressure. The bonds and the prefactor are rev-vdW-DF2's, and the prefactor goes with the electronic barrier at 300 °C. The lists of fastest steps rank only scissions, chosen transfers and desorption, and not additions or most other reverse steps, which may be faster.", "cycle": {"simulation": "rev-vdW-DF2's at 350 °C", "outcome": "self-limited growth, with solid SiC favoured", "its last cycle's balance for each Mo atom, to two figures, without traces but with side reactions, which an endless supply of gas can make huge": "Mo(C6H6)2(g) + 2 SiH3CH3(g) → MoSi2(s) + 2 C6H6(g) + 0.073 CH3CHCH2(g) + 0.12 C2H4(g) + 0.77 C2H2(g) + 4.8 H2(g)", "route": "One closed route along that cycle's net flows, for one unit of MoSi2. Others run beside it, so its net reaction needn't be the balance.", "net": {"reaction": "Mo(C6H6)2(g) + 2 SiH3CH3(g) → MoSi2(s) + 2 C6H6(g) + C2H2(g) + 5 H2(g)", "electronic energy, and free energy at 200, 300 and 400 °C with each gas at 1 bar, in eV": {"rev-vdW-DF2": [0.73, -2.62, -3.21, -3.81], "r²SCAN+rVV10": [1.1, -2.26, -2.85, -3.45], "optB88-vdW": [0.99, -2.36, -2.95, -3.55], "RPBE": [0.66, -2.69, -3.28, -3.88]}, "agreement": "The functionals agree on the sign at 300 °C, where they differ by up to 0.43 eV, or 14% of its mean size.", "by_other_methods": {"about": "Enthalpy at 298 K, partly from measurement. The gases and the solid's free atoms are in each method, in Gaussians, with rev-vdW-DF2's vibrations. The atoms condense by their elements' measured enthalpies of sublimation (CRC Handbook, 2000), and a compound forms from its elements in rev-vdW-DF2. It has no spin–orbit coupling, whose lowering of a heavy atom would put deposition further downhill. No rate or simulation uses it. Against the tabulated enthalpies of 12 reductions of gaseous halides and oxides by H₂, the mean absolute error was 0.46 eV (20% of the mean size) in ωB97M-V, 0.55 (23%) in ωB97M(2) and 0.35 (15%) in CCSD(T). So ωB97M-V missed our pass mark (0.5 eV and 15%). On the 26 reactions by which the slabs' methods were checked, the mean absolute error was 0.72 eV (21% of the mean size) in ωB97M-V, 0.85 (25%) in ωB97M(2) and 0.32 (9.4%) in CCSD(T). On the 3 that burn ligands, the mean absolute error was 1.68 eV (2.7% of the mean size) in ωB97M-V, 1.68 (2.7%) in ωB97M(2) and 0.32 (2.1%) in CCSD(T) (on the 1 that gave a value). No scored case had Rh or Ir.", "enthalpy_at_25_°C_eV": {"CCSD(T)": -0.06, "ωB97M-V": -0.13, "ωB97M(2)": 0.62}}}, "doses": [{"dose": "Mo(C6H6)2", "sum": "Mo(C6H6)2(g) + 2 CH* → Mo(C6H6)* + C6H6(g) + C2H2(g)", "steps": [{"step": "Mo(C6H6)2(g) → Mo(C6H6)2*", "rev-vdW-DF2": [-1.04, 0.0, 3.7, 3.7, 3.6], "r²SCAN+rVV10": [-1.11, 0.0, 3.7, 3.7, 3.6], "optB88-vdW": [-1.15, 0.0, 3.7, 3.7, 3.6], "RPBE": [0.18, 0.18, -3.2, -2.6, -2.1]}, {"step": "Mo(C6H6)2* → Mo(cyclo[CCHCHCHCHCH])(C6H6)* + H*", "note": "Its lowest proposed path had no saddle. Any further barrier is the height of a pose on that path over the lowest one.", "rev-vdW-DF2": [-1.95, 0.56, 7.8, 8.7, 9.3], "r²SCAN+rVV10": [-2.23, 0.47, 8.8, 9.5, 10.0], "optB88-vdW": [-2.04, 0.62, 7.2, 8.2, 8.8], "RPBE": [-1.79, 0.61, 7.3, 8.3, 8.9], "log10_prefactor": 13.6}, {"step": "Mo(cyclo[CCHCHCHCHCH])(C6H6)* → Mo(C6H6)* + cyclo[CCHCHCHCHCH]*", "note": "Its top isn't a converged saddle, but is held where a learned potential's was.", "rev-vdW-DF2": [-1.55, 5.4, 6.7, 7.6], "r²SCAN+rVV10": [-1.63, 0.77, 4.5, 5.9, 6.9], "optB88-vdW": [-1.39, 0.67, 5.6, 6.9, 7.7], "RPBE": [-1.75, 0.64, 5.9, 7.1, 7.9], "log10_prefactor": 12.7}, {"step": "cyclo[CCHCHCHCHCH]* + H* → C6H6*", "rev-vdW-DF2": [0.31, 1.61, -3.4, -0.5, 1.5], "r²SCAN+rVV10": [0.42, 1.77, -5.1, -1.9, 0.3], "optB88-vdW": [0.4, 1.7, -4.4, -1.4, 0.8], "RPBE": [0.83, 1.71, -4.5, -1.4, 0.7], "bonds_at_the_saddle": "C–H 1.39 Å", "log10_prefactor": 13.6}, {"step": "C6H6* → C6H6(g)", "rev-vdW-DF2": [0.87, 0.87, 8.4, 9.9, 10.9], "r²SCAN+rVV10": [0.94, 0.94, 7.6, 9.2, 10.3], "optB88-vdW": [0.87, 0.87, 8.3, 9.8, 10.9], "RPBE": [-0.23, 0.0, 13.0, 13.1, 13.1], "log10_prefactor": 17.5}, {"step": "2 CH* → C2H2*", "rev-vdW-DF2": [0.58, 1.67, -4.5, -1.4, 0.7], "r²SCAN+rVV10": [0.62, 1.81, -6.1, -2.7, -0.4], "optB88-vdW": [0.63, 1.7, -4.9, -1.7, 0.5], "RPBE": [0.54, 1.67, -4.5, -1.4, 0.7], "bonds_at_the_saddle": "C–C 2.24 Å", "log10_prefactor": 13.2}, {"step": "C2H2* → C2H2(g)", "rev-vdW-DF2": [2.32, 2.32, -6.7, -2.5, 0.4], "r²SCAN+rVV10": [2.58, 2.58, -9.5, -4.8, -1.5], "optB88-vdW": [2.24, 2.24, -5.8, -1.8, 1.1], "RPBE": [1.64, 1.64, 0.5, 3.5, 5.5], "log10_prefactor": 17.9}]}, {"dose": "SiH3CH3", "sum": "Mo(C6H6)* + 2 SiH3CH3(g) → MoSi2(s) + C6H6(g) + 5 H2(g) + 2 CH*", "steps": [{"step": "Mo(C6H6)* → Mo(cyclo[CCHCHCHCHCH])* + H*", "rev-vdW-DF2": [-0.16, 1.92, -5.6, -2.3, 0.0], "r²SCAN+rVV10": [-0.24, 2.02, -6.7, -3.2, -0.8], "optB88-vdW": [-0.17, 1.93, -5.7, -2.4, -0.1], "RPBE": [-0.12, 1.96, -6.0, -2.7, -0.3], "bonds_at_the_saddle": "C–H 1.84 Å", "log10_prefactor": 14.6}, {"step": "Mo(cyclo[CCHCHCHCHCH])* → Mo* + cyclo[CCHCHCHCHCH]*", "note": "Its top is the highest of several saddles.", "rev-vdW-DF2": [1.58, 1.76, -4.9, -1.6, 0.7], "r²SCAN+rVV10": [1.67, 1.9, -6.3, -2.8, -0.4], "optB88-vdW": [1.35, 1.62, -3.4, -0.4, 1.7], "RPBE": [0.93, 1.71, -4.3, -1.2, 1.1], "bonds_at_the_saddle": "Mo–C 2.37 Å", "log10_prefactor": 13.9}, {"step": "SiH3CH3(g) → SiH3CH3*", "times": "2", "rev-vdW-DF2": [-0.32, 0.0, 5.1, 5.0, 5.0], "r²SCAN+rVV10": [-0.32, 0.0, 5.1, 5.0, 5.0], "optB88-vdW": [-0.38, 0.0, 5.1, 5.0, 5.0], "RPBE": [0.14, 0.14, 1.5, 1.9, 2.3]}, {"step": "SiH3CH3* → SiH2CH3* + H*", "times": "2", "rev-vdW-DF2": [-1.07, 0.37, 8.4, 8.9, 9.3], "r²SCAN+rVV10": [-1.24, 0.36, 8.4, 9.0, 9.3], "optB88-vdW": [-1.06, 0.45, 7.5, 8.2, 8.7], "RPBE": [-1.1, 0.51, 6.9, 7.7, 8.3], "bonds_at_the_saddle": "Si–H 1.69 Å", "log10_prefactor": 12.2}, {"step": "SiH2CH3* → SiHCH3* + H*", "times": "2", "rev-vdW-DF2": [-0.33, 0.26, 8.9, 9.3, 9.6], "r²SCAN+rVV10": [-0.43, 0.24, 9.1, 9.5, 9.7], "optB88-vdW": [-0.26, 0.38, 7.6, 8.2, 8.7], "RPBE": [-0.14, 0.48, 6.6, 7.4, 8.0], "bonds_at_the_saddle": "Si–H 1.82 Å", "log10_prefactor": 11.6}, {"step": "SiHCH3* → SiCH3* + H*", "times": "2", "rev-vdW-DF2": [-0.26, 0.63, 6.6, 7.7, 8.5], "r²SCAN+rVV10": [-0.34, 0.66, 6.2, 7.4, 8.2], "optB88-vdW": [-0.17, 0.65, 6.3, 7.4, 8.3], "RPBE": [-0.31, 0.59, 7.0, 8.0, 8.8], "bonds_at_the_saddle": "Si–H 2.39 Å", "log10_prefactor": 13.2}, {"step": "SiCH3* → CH3* + Si*", "times": "2", "rev-vdW-DF2": [-0.4, 1.03, 2.2, 4.1, 5.4], "r²SCAN+rVV10": [-0.34, 1.13, 1.1, 3.1, 4.6], "optB88-vdW": [-0.42, 1.04, 2.1, 3.9, 5.3], "RPBE": [-0.43, 1.05, 2.0, 3.9, 5.2], "bonds_at_the_saddle": "C–Si 2.12 Å", "log10_prefactor": 13.1}, {"step": "CH3* → CH2* + H*", "times": "2", "rev-vdW-DF2": [0.45, 1.49, -2.2, 0.3, 2.1], "r²SCAN+rVV10": [0.42, 1.53, -2.6, 0.0, 1.8], "optB88-vdW": [0.46, 1.57, -3.0, -0.4, 1.5], "RPBE": [0.61, 1.73, -4.8, -1.8, 0.3], "bonds_at_the_saddle": "C–H 1.71 Å", "log10_prefactor": 13.4}, {"step": "CH2* → CH* + H*", "times": "2", "rev-vdW-DF2": [-0.31, 0.72, 6.7, 7.8, 8.6], "r²SCAN+rVV10": [-0.36, 0.83, 5.5, 6.9, 7.8], "optB88-vdW": [-0.34, 0.77, 6.1, 7.3, 8.2], "RPBE": [-0.26, 0.82, 5.7, 7.0, 7.9], "bonds_at_the_saddle": "C–H 1.66 Å", "log10_prefactor": 14.1}, {"step": "cyclo[CCHCHCHCHCH]* + H* → C6H6*", "values": "as above"}, {"step": "C6H6* → C6H6(g)", "values": "as above"}, {"step": "2 H* → H2*", "times": "5", "rev-vdW-DF2": [0.98, 1.68, -3.9, -0.9, 1.2], "r²SCAN+rVV10": [1.19, 1.86, -5.8, -2.5, -0.1], "optB88-vdW": [1.0, 1.76, -4.7, -1.6, 0.6], "RPBE": [0.97, 1.75, -4.6, -1.5, 0.7], "bonds_at_the_saddle": "H–H 0.95 Å", "log10_prefactor": 13.8}, {"step": "H2* → H2(g)", "times": "5", "rev-vdW-DF2": [0.06, 0.06, 11.5, 11.4, 11.4], "r²SCAN+rVV10": [0.06, 0.06, 11.5, 11.5, 11.4], "optB88-vdW": [0.08, 0.08, 11.3, 11.3, 11.2], "RPBE": [-0.02, 0.0, 12.3, 12.1, 12.0], "log10_prefactor": 12.0}, {"step": "Mo* → Mo(s)", "reaction_energy_eV": {"rev-vdW-DF2": -0.7, "r²SCAN+rVV10": -0.64, "optB88-vdW": -0.71, "RPBE": -0.48}}, {"step": "1/2 Mo(s) + Si* → 1/2 MoSi2(s)", "times": "2", "reaction_energy_eV": {"rev-vdW-DF2": -0.72, "r²SCAN+rVV10": -0.85, "optB88-vdW": -0.66, "RPBE": -0.72}}]}]}, "competing_reactions": {"fastest_steps_of_each_reactant_and_ligand": {"Mo(C6H6)2*": [{"step": "Mo(C6H6)2* → Mo(cyclo[CCHCHCHCHCH])(C6H6)* + H*", "values": "as above"}, {"step": "Mo(C6H6)2* → Mo(C6H6)2(g)", "rev-vdW-DF2": [1.04, 1.04, 6.9, 8.6, 9.8], "r²SCAN+rVV10": [1.11, 1.11, 6.2, 8.0, 9.2], "optB88-vdW": [1.15, 1.15, 5.8, 7.7, 8.9], "RPBE": [-0.18, 0.0, 13.0, 13.1, 13.1], "log10_prefactor": 17.8}, {"step": "Mo(C6H6)2* → Mo(C6H6)* + C6H6*", "note": "Its top isn't a converged saddle, but is held where a learned potential's was.", "rev-vdW-DF2": [-3.19, -8.3, -4.6, -1.9], "r²SCAN+rVV10": [-3.44, 2.14, -8.7, -4.9, -2.2], "optB88-vdW": [-3.04, 2.06, -7.8, -4.2, -1.6], "RPBE": [-2.7, 2.03, -7.5, -3.9, -1.4], "log10_prefactor": 14.0}], "SiH3CH3*": [{"step": "SiH3CH3* → SiH3CH3(g)", "rev-vdW-DF2": [0.32, 0.32, 11.8, 12.2, 12.4], "r²SCAN+rVV10": [0.32, 0.32, 11.8, 12.2, 12.4], "optB88-vdW": [0.38, 0.38, 11.1, 11.6, 12.0], "RPBE": [-0.14, 0.0, 13.0, 13.1, 13.1], "log10_prefactor": 15.0}, {"step": "SiH3CH3* → SiH2CH3* + H*", "values": "as above"}, {"step": "SiH3CH3* → SiH3* + CH3*", "rev-vdW-DF2": [-1.09, 1.24, -1.8, 0.4, 2.0], "r²SCAN+rVV10": [-1.25, 1.25, -1.9, 0.4, 2.0], "optB88-vdW": [-1.08, 1.35, -2.9, -0.5, 1.2], "RPBE": [-1.08, 1.48, -4.3, -1.6, 0.3], "bonds_at_the_saddle": "C–Si 2.22 Å", "log10_prefactor": 11.4}], "C6H6*": [{"step": "C6H6* → C6H6(g)", "values": "as above"}, {"step": "C6H6* → cyclo[CCHCHCHCHCH]* + H*", "rev-vdW-DF2": [-0.31, 1.3, 2.0, 4.3, 5.8], "r²SCAN+rVV10": [-0.42, 1.35, 1.5, 3.8, 5.4], "optB88-vdW": [-0.4, 1.31, 1.9, 4.1, 5.7], "RPBE": [-0.83, 0.88, 6.5, 7.9, 8.9], "bonds_at_the_saddle": "C–H 1.39 Å", "log10_prefactor": 15.7}]}, "the_precursor_alone": {"about": "One dose and purge of the precursor on the clean face at 400 °C, in rev-vdW-DF2's simulation.", "gases_given_off_less_taken_up_per_nm2": {"Mo(C6H6)2(g)": -2.3, "C6H6(g)": 2.2, "H2(g)": 1.2}, "left_on_each_nm2": {"Mo(cyclo[CCHCHCHCHCH])*": 2.4, "H*": 0.083, "cyclo[CCHCHCHCHCH]*": 0.078}, "one_of_its_routes": "Mo(C6H6)2(g) → Mo(cyclo[CCHCHCHCHCH])* + C6H6(g) + 1/2 H2(g)", "steps": [{"step": "Mo(C6H6)2(g) → Mo(C6H6)2*", "values": "as above"}, {"step": "Mo(C6H6)2* → Mo(cyclo[CCHCHCHCHCH])(C6H6)* + H*", "values": "as above"}, {"step": "Mo(cyclo[CCHCHCHCHCH])(C6H6)* → Mo(C6H6)* + cyclo[CCHCHCHCHCH]*", "values": "as above"}, {"step": "Mo(C6H6)* → Mo(cyclo[CCHCHCHCHCH])* + H*", "values": "as above"}, {"step": "cyclo[CCHCHCHCHCH]* + H* → C6H6*", "values": "as above"}, {"step": "C6H6* → C6H6(g)", "values": "as above"}, {"step": "2 H* → H2*", "times": "1/2", "values": "as above"}, {"step": "H2* → H2(g)", "times": "1/2", "values": "as above"}]}, "by_thermodynamics": {"about": "Each reactant's most favourable overall reaction by itself or with the film, whatever its rate, among the calculated solids and this network's gases, by rev-vdW-DF2's free energy at 300 °C.", "Mo(C6H6)2": {"reaction": "8/3 MoSi2(s) + Mo(C6H6)2(g) → 11/3 MoC(s) + 16/3 SiC(s) + 3 CH4(g)", "electronic energy, and free energy at 200, 300 and 400 °C with each gas at 1 bar, in eV": {"rev-vdW-DF2": [-5.93, -7.23, -7.42, -7.61], "r²SCAN+rVV10": [-6.38, -7.68, -7.87, -8.06], "optB88-vdW": [-6.71, -8.01, -8.2, -8.39], "RPBE": [-3.21, -4.51, -4.71, -4.9]}, "agreement": "The functionals agree on the sign at 300 °C, where they differ by up to 3.49 eV, or 50% of its mean size."}, "SiH3CH3": {"reaction": "SiH3CH3(g) → SiC(s) + 3 H2(g)", "electronic energy, and free energy at 200, 300 and 400 °C with each gas at 1 bar, in eV": {"rev-vdW-DF2": [-0.01, -1.2, -1.38, -1.57], "r²SCAN+rVV10": [0.08, -1.11, -1.29, -1.48], "optB88-vdW": [0.03, -1.17, -1.35, -1.53], "RPBE": [0.6, -0.59, -0.77, -0.96]}, "agreement": "The functionals agree on the sign at 300 °C, where they differ by up to 0.61 eV, or 51% of its mean size."}}, "decomposition_in_the_gas": {"method": "Single points in Gaussian bases in our DFT code, on PBE0-D3(BJ) structures, for the single steps that a search with the learned potential OrbMol-v2 found likeliest. Saddles have transition-state theory's rates, and bonds that break without one a ceiling, from rejoining at every collision. The rates are for 10 Pa of the vapour in 100 Pa of N2, and are forward ones alone, so less is lost where the products rejoin. Surfaces, chains and routes of several steps aren't counted, and can be far faster. Against 5 measured rates of silanes' and aluminium alkyls' eliminations at high pressure, the rates were off by a mean factor of 18.1 in ωB97M-V, 19.8 in PBE0-D3(BJ) and 86.0 in r²SCAN-D4. As free-energy barriers, in ωB97M-V, 8 differences between them of over 0.2 eV (0.68 on average) were 29% off, and 100% had the right sign. So ωB97M-V missed our pass mark (tenfold, with differences under 50% off and 85% right in sign). No transition metal's rate was checked, nor the slowing at low pressure. These rates aren't in the simulation.", "Mo(C6H6)2": {"fastest_at_400_°C": "Mo(C6H6)2 → Mo(C6H6) + C6H6", "doubts": ["Some of these results are doubtful; see the notes after them."], "log10 of a ceiling on the calculated channels' forward rate per second at 200, 300 and 400 °C": {"ωB97M-V": [-17.1, -10.8, -6.5], "PBE0-D3(BJ)": [-18.5, -12.0, -7.5], "r²SCAN-D4": [-19.0, -12.4, -7.8], "ωB97M(2)": [-22.4, -15.2, -10.2], "CCSD(T)": [-21.3, -14.3, -9.4]}, "notes_on_the_results": {"doubts": ["ωB97M-V's energy of Mo(C6H6)2 → Mo(C6H6) + C6H6 is 38 kJ/mol below CCSD(T)'s 370 (both electronic), so the main value is unsure."]}}, "SiH3CH3": {"fastest_at_400_°C": "SiH3CH3 → SiHCH3 + H2", "doubts": ["This molecule is one of the check's. At 915 °C and high pressure, ωB97M-V's rate for single molecules is 1.8 times too slow."], "log10 of the calculated channels' forward rate per second at 200, 300 and 400 °C": {"ωB97M-V": [-14.1, -9.2, -5.7], "PBE0-D3(BJ)": [-12.9, -8.2, -4.9], "r²SCAN-D4": [-12.6, -7.9, -4.7], "ωB97M(2)": [-15.1, -10.0, -6.4], "CCSD(T)": [-14.6, -9.5, -6.0]}}}}, "simulated_growth": {"about": "Simulated every 25 °C. Growth is the metal's atoms a nm² in the last cycle, and counts from 0.15. It's unlimited, as in chemical vapour deposition, if it's over 30 or if a dose of the precursor by itself still deposits over a quarter as much after 200 to 1,900 s of it, on the shared steps, which lack any traps or routes that this cycle's add. That deposit may then still be changing, by tenfold or more. What one reactant deposits otherwise is named at about that share, and etching is a net loss of the metal. Such rates assume an endless supply of gas. Self-limited growth needn't be saturated, since the cycle may clear the residues that stop a reactant by itself. A window is where growth is self-limited, the metal's share of the deposit is within 9 at.% of the film's, the precursor doesn't go on depositing with its residues, and no foreign solid is named. One is named only if it's favoured at the end of every dose (in unlimited growth, of the precursor's), among the elements and the incomplete set of compounds, nearly all binary, that were calculated. The face also has to hold over one atom a nm² of each of its foreign elements, even if only in whole ligands, so a solid may be favoured within a window too. Of several, the one that gains most for each of its atoms is named, though another may be more stable. All four functionals put every checked deposition from a halide, a carbonyl or RuO4 too far uphill, by about half of its enthalpy's mean size, so a lack of growth, or etching, may be false even where they agree.", "doubt": "Any metal from the precursor by itself grows at this compound face's rates, though it would soon cover the face, so such growth may be false. The precursor's carbon has no sink in the model's main runs, so any that stays shuts the face, and limits the growth by assumption. A lack of deposition by the precursor alone, or a window's upper end, is therefore no sign that it's stable. In the other limit, if its carbon can also become graphite with no barrier, which may be too easy, the precursor alone still stops up to 650 °C in rev-vdW-DF2. Other residues, or fragments that don't reach bare C, can still shut the face, so that is no sign of stability either. Near or below the simulated amounts of CHC* and Si*, DFT's layers rebuild the face or react, so their saturation is unsure, and a real face may go on reacting.", "rev-vdW-DF2": {"outcomes": {"50 to 125 °C": "no growth of MoSi2", "150 to 200 °C": "no growth of MoSi2, with solid SiC favoured", "225 °C": "no growth of MoSi2, with solid C favoured", "250 to 275 °C": "no growth of MoSi2, with solid SiC favoured", "300 to 500 °C": "self-limited growth, with solid SiC favoured", "525 to 600 °C": "self-limited growth, with solid C favoured", "625 to 650 °C": "self-limited growth"}, "°C": [100, 150, 200, 250, 300, 350, 400], "Mo in a cycle": [0, 0, 0, 0, 0.17, 1.1, 1.8], "Si in a cycle": [0, 0, 0, 0.0056, 0.35, 2.2, 3.7], "Mo from the precursor alone, with no sink for its carbon": [0, 0, 0, 0, 0, 0, 0], "Mo from the precursor alone, if its residues can form solids, and its carbon graphite, with no barrier": [0, 0, 0, 0, 0, 0, 0], "still_changing_in_the_last_cycle": "425 to 500 °C", "C left in broken ligands by its first dose": [7.8, 7.8, 7.8, 7.7, 7.0, 8.1, 14], "at_275_°C_where_the_cycles_give_no_growth": {"left_on_each_nm2": {"Si*": 15, "Mo(C6H6)*": 1.7, "H*": 1.2, "Mo(cyclo[CCHCHCHCHCH])*": 0.38}, "most_limiting_step": "Mo(C6H6)* → Mo(cyclo[CCHCHCHCHCH])* + H*, in the dose and purge of SiH3CH3. Its barrier on the bare face is 1.92 eV. Made ten times faster both ways, it raises the growth a few cycles later from 0.038 to 0.12, the most of 20 tried that pile up no residue. Over the last 20 of 200 more cycles the mean growth is 0.089 with that haste, and 0.038 without."}}, "r²SCAN+rVV10": {"outcomes": {"50 to 150 °C": "no growth of MoSi2", "175 to 325 °C": "no growth of MoSi2, with solid SiC favoured", "350 to 575 °C": "self-limited growth, with solid SiC favoured", "600 to 650 °C": "self-limited growth, with solid C favoured"}, "°C": [100, 150, 200, 250, 300, 350, 400], "Mo in a cycle": [0, 0, 0, 0, 0.014, 0.31, 1.3], "Si in a cycle": [0, 0, 0, 0, 0.028, 0.62, 2.6], "Mo from the precursor alone, with no sink for its carbon": [0, 0, 0, 0, 0, 0.0071, 0], "Mo from the precursor alone, if its residues can form solids, and its carbon graphite, with no barrier": [0, 0, 0, 0, 0, 0.0071, 0], "still_changing_in_the_last_cycle": "300 and 475 to 550 °C", "C left in broken ligands by its first dose": [7.8, 7.8, 7.8, 7.8, 7.8, 7.5, 11], "at_325_°C_where_the_cycles_give_no_growth": {"left_on_each_nm2": {"Si*": 16, "H*": 1.3, "Mo(C6H6)*": 1.3, "Mo(cyclo[CCHCHCHCHCH])*": 0.55}, "most_limiting_step": "Mo(C6H6)* → Mo(cyclo[CCHCHCHCHCH])* + H*, in the dose and purge of SiH3CH3. Its barrier on the bare face is 2.02 eV. Made ten times faster both ways, it raises the growth a few cycles later from 0.084 to 0.18, the most of 18 tried that pile up no residue. Over the last 20 of 200 more cycles the mean growth is 0.16 with that haste, and 0.084 without."}}, "optB88-vdW": {"outcomes": {"50 to 100 °C": "no growth of MoSi2", "125 to 300 °C": "no growth of MoSi2, with solid SiC favoured", "325 to 475 °C": "self-limited growth, with solid SiC favoured", "500 to 575 °C": "self-limited growth, with solid C favoured", "600 to 650 °C": "self-limited growth"}, "°C": [100, 150, 200, 250, 300, 350, 400], "Mo in a cycle": [0, 0, 0, 0, 0.11, 0.95, 2.3], "Si in a cycle": [0, 0, 0, 0.0065, 0.22, 1.9, 4.6], "Mo from the precursor alone, with no sink for its carbon": [0, 0, 0, 0, 0, 0, 0], "Mo from the precursor alone, if its residues can form solids, and its carbon graphite, with no barrier": [0, 0, 0, 0, 0, 0, 0], "still_changing_in_the_last_cycle": "275 and 450 to 475 °C", "C left in broken ligands by its first dose": [7.8, 7.8, 7.8, 7.8, 7.9, 9.3, 15], "at_300_°C_where_the_cycles_give_no_growth": {"left_on_each_nm2": {"Si*": 14, "H*": 1.7, "CH3*": 1.6, "Mo(C6H6)*": 0.77}, "most_limiting_step": "None was confirmed. Making Mo(C6H6)* → Mo* + C6H6* ten times faster both ways raises the growth a few cycles later from 0.11 to 0.17, the most of 20 tried that pile up no residue, but that gain fades. Over the last 20 of 200 more cycles the mean growth is 0.15 with that haste, and 0.11 without. No other step was followed so long."}}, "RPBE": {"outcomes": {"50 to 250 °C": "no growth of MoSi2", "275 to 300 °C": "no growth of MoSi2, with solid C favoured", "325 to 650 °C": "no growth of MoSi2"}, "°C": [100, 150, 200, 250, 300, 350, 400], "Mo in a cycle": [0, 0, 0, 0, 0, 0, 0], "Si in a cycle": [0, 0, 0, 0, 0, 0, 0], "Mo from the precursor alone, with no sink for its carbon": [0, 0, 0, 0, 0, 0, 0], "Mo from the precursor alone, if its residues can form solids, and its carbon graphite, with no barrier": [0, 0, 0, 0, 0, 0, 0], "C left in broken ligands by its first dose": [0, 0, 0, 0, 0, 0, 0], "at_400_°C_where_the_cycles_give_no_growth": {"left_on_each_nm2": {"Si*": 7.0, "H*": 0.068}, "most_limiting_step": "Mo(C6H6)2* → Mo(cyclo[CCHCHCHCHCH])(C6H6)* + H*, in the dose and purge of Mo(C6H6)2. Its barrier on the bare face is 0.61 eV. Made ten times faster both ways, it raises the growth a few cycles later from 1.3e-05 to 0.00013, the most of 23 tried that pile up no residue. Over the last 20 of 200 more cycles the mean growth is 0.00013 with that haste, and 1.3e-05 without."}}, "rev-vdW-DF2, if every adsorbate crowds every other": {"50 to 125 °C": "no growth of MoSi2", "150 to 300 °C": "no growth of MoSi2, with solid SiC favoured", "325 to 650 °C": "no growth of MoSi2"}}, "one_simulated_cycle": {"about": "Cycle 100 of rev-vdW-DF2's simulation at 350 °C, on each nm². Only the largest amounts are given.", "doses": [{"dose": "Mo(C6H6)2", "gases_given_off_less_taken_up": {"Mo(C6H6)2(g)": -1.1, "C6H6(g)": 0.94, "C2H2(g)": 0.75, "H2(g)": 0.46, "CH3CHCH2(g)": 0.04, "C2H4(g)": 0.01}, "left_after_its_purge": {"Si*": 9.6, "Mo(C6H6)*": 0.73, "cyclo[CCHCHCHCHCH]*": 0.67, "CH*": 0.53, "H*": 0.44, "CHC*": 0.2}, "change_in_solids": {"MoSi2(s)": 0.44}}, {"dose": "SiH3CH3", "gases_given_off_less_taken_up": {"H2(g)": 4.8, "SiH3CH3(g)": -2.2, "C6H6(g)": 1.2, "C2H4(g)": 0.12, "C2H2(g)": 0.096, "CH3CHCH2(g)": 0.04}, "left_after_its_purge": {"Si*": 10, "CH*": 1.7, "H*": 0.85, "CHC*": 0.38, "Mo(C6H6)*": 0.2, "cyclo[CCHCHCHCHCH]*": 0.082}, "change_in_solids": {"MoSi2(s)": 0.66}}]}, "simulated_window_up_to_400_°C": {"rev-vdW-DF2": "none", "r²SCAN+rVV10": "none", "optB88-vdW": "none", "RPBE": "none", "agreement": "No functional has one.", "rev-vdW-DF2, if every adsorbate crowds every other": "none", "self-limited growth, without the window's other conditions": {"rev-vdW-DF2": "300 to 400 °C", "r²SCAN+rVV10": "350 to 400 °C", "optB88-vdW": "325 to 400 °C", "RPBE": "none"}}}